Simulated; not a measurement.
{"material": "amorphous SiO₂/largely crystalline HfO₂ with an oxide layer of La, at 3.6×10¹⁴ cations/cm²", "family": "thinner and thicker dipole layers between amorphous silica and largely crystalline hafnia", "design": {"dopant": "La", "codopant": null, "share": 50, "cations": 4}, "added_cations_1e14_per_cm2": {"La": 3.63}, "method": "Learned potentials made this structure. NEP89 quenched the two films, and PET-MAD relaxed them, and then, with every mass set to 25 u, melted the middle of the stack at 5000 K, held it at 3200 K for 4.5 ps, cooled it to 1400 K in 9 ps and then to 100 K, and relaxed it. r²SCAN at 500 eV (PAW, Γ point, dipole correction) then relaxed it for up to 12 steps, towards 0.12 eV/Å. Atoms tagged 0 stayed where the potentials put them, and those tagged 2 moved as one body. The undoped stacks' and crystalline oxides' values were calculated beforehand in the DFT code, with the same PAW files. A threshold shift is the vacuum step of a blank, which is the same stack with a layer of HfO₂, less this stack's. The blank's layer has as many cations as this one. What HSE06 adds to the blank is taken from a blank with eight. No cell was tested for whether bonds still join the silica to the hafnia.", "check_against_measurements": "At this dose the method failed its check. With La, Al and Y, mean shifts from the blank were 0.165 V off, where predicting no shift gives 0.166, though the three came out in the measured order. From the stack with no layer, which wasn't the check's zero, they were 0.05 V off. The measured values were interpolated or scaled from other doses, and the other elements and quantities are unchecked at this one. Measured with La alone, in other stacks: −55 mV for each 10¹⁴/cm² (Suarez-Segovia et al., IEEE Electron Device Letters), and −0.35 V from a cap of unknown dose (Sato et al., VLSI Symposium 2008).", "limits": "There is no silicon channel, gate metal or fixed charge, and the layer was put at the interface by hand. The potentials have no explicit long-range electrostatics. PET-MAD's energies favour large dipoles more than r²SCAN's do, so it probably exaggerates differences between layers. The slab's free faces can set its gap. The melt's height is fixed by an assumed volume for each oxide, which the added thickness mostly repeats.", "note": "This is one small glass. Its step scatters from glass to glass by 0.6 to 1.2 V, depending on the layer, so only the mean of many is a prediction. A state's shares are as the DFT code divides it among the atoms, and another division would give other shares.", "zero_of_the_shifts": "The blank only adds HfO₂ to HfO₂, which should shift nothing, yet its vacuum step lies 0.21 ± 0.05 V from that of the stack with no layer, for an unknown cause. So the zero of these shifts is unsure by about that much, and those from the blank were mostly more negative than the measured ones.", "threshold_shift_of_all_cells_V": {"mean": -0.358, "standard_error": 0.069, "cells": 128, "mean_from_the_stack_with_no_layer": -0.145}, "r2SCAN": {"vacuum_step_hafnia_less_silica_eV": -1.002, "slab_gap_eV": 4.439, "highest_filled_state_shares": {"O": 0.94, "Si": 0.01, "Hf": 0.02, "La": 0.03}, "lowest_empty_state_shares": {"O": 0.4, "Si": 0.0, "Hf": 0.59, "La": 0.01}, "threshold_shift_V": -0.395, "largest_force_left_eV_per_angstrom": 0.533, "dopants": {"La": {"effective_coordination_number": 4.82, "oxygen_bond_angstrom": 2.39, "share_of_its_oxygens_on_Si": 0.38, "share_of_its_oxygens_on_Hf": 0.71}}, "Si_O_Si_bridges": 44, "oxygens_on_one_Si": 8, "O_O_bonds": 0}, "structure_from_the_learned_potentials": {"cell_angstrom": [10.5, 10.5, 28.0], "elements": "O Si Si Si O O O Si O O O Si Si O Si O Si Si Si O Si O O Si O O O Si Si O O O O O Si O O Si O O Si O O O O Si O O Si O O O O Si O Si O O O Si Si O O Si O O O O O O O O O O O O O O O Hf O O O Hf O O O Hf O O Hf O Hf O O O O Hf O O O Hf O O Hf O O Hf Hf Hf O O O Hf O Hf O O O O O Hf Hf Hf Hf O O O Hf Hf O O Hf O O O Hf Hf Hf O Hf O O O La O O La O O La O O La", "tags": "0011110000011011100100011010011000111010011111001101010011111000110111101221211111121212122121112112222112212112212122121212211112221222112122211111111111", "positions_angstrom": [[3.377, 3.662, 5.852], [4.443, 4.417, 6.836], [7.198, 6.618, 8.982], [6.37, 3.36, 15.515], [7.654, 7.133, 12.154], [1.409, 6.704, 11.847], [4.053, 10.207, 8.3], [3.452, 9.07, 7.298], [10.32, 10.194, 5.665], [0.429, 7.787, 6.948], [9.6, 4.135, 7.163], [3.31, 9.495, 12.28], [4.669, 0.321, 9.689], [0.727, 4.237, 5.208], [2.518, 6.708, 13.024], [3.33, 5.325, 13.116], [0.832, 8.099, 11.222], [1.226, 7.245, 8.297], [0.24, 4.218, 8.282], [5.953, 5.332, 12.686], [5.361, 7.169, 6.78], [0.87, 9.965, 8.12], [9.397, 2.346, 5.174], [8.336, 8.286, 11.23], [0.676, 1.226, 10.06], [4.699, 8.564, 6.393], [8.145, 2.007, 10.741], [9.644, 3.925, 5.576], [10.428, 0.563, 8.795], [1.79, 9.317, 11.687], [8.989, 10.494, 9.309], [4.219, 6.012, 6.713], [7.773, 5.666, 7.808], [6.551, 6.678, 5.788], [1.289, 2.258, 11.193], [4.127, 1.825, 9.837], [9.856, 3.851, 9.602], [0.819, 9.331, 6.62], [1.552, 4.012, 15.257], [2.749, 7.837, 8.135], [1.814, 3.294, 6.054], [8.183, 7.717, 9.686], [2.09, 1.743, 12.444], [3.57, 10.176, 13.714], [0.449, 8.959, 16.798], [4.595, 4.461, 12.489], [6.019, 4.172, 6.443], [0.948, 5.666, 8.393], [7.761, 0.468, 10.261], [6.298, 0.437, 9.57], [9.992, 1.498, 7.542], [9.852, 8.388, 11.76], [1.41, 1.772, 5.644], [3.673, 3.371, 9.799], [2.364, 9.515, 6.169], [7.235, 5.285, 6.298], [3.658, 7.872, 12.692], [4.707, 3.06, 13.202], [0.668, 7.877, 9.657], [9.117, 3.306, 10.938], [7.188, 5.635, 11.729], [4.112, 3.984, 8.36], [5.928, 7.349, 8.308], [10.37, 1.303, 5.96], [6.757, 5.622, 10.175], [10.398, 2.933, 11.892], [1.483, 3.366, 7.652], [7.694, 9.776, 11.389], [4.241, 9.971, 11.021], [8.383, 4.486, 11.824], [2.096, 3.365, 10.27], [8.346, 4.826, 5.182], [1.671, 1.343, 19.178], [3.464, 5.262, 21.008], [10.462, 0.011, 21.005], [8.752, 1.391, 19.228], [6.962, 7.79, 20.818], [7.078, 3.885, 17.016], [3.44, 4.237, 17.215], [3.513, 7.972, 18.621], [5.365, 9.158, 18.551], [1.528, 3.79, 18.71], [3.226, 1.448, 17.11], [10.463, 3.788, 22.394], [9.171, 8.851, 14.745], [8.712, 2.494, 22.765], [8.656, 3.914, 18.947], [1.713, 1.125, 21.288], [8.651, 8.95, 18.258], [5.212, 7.747, 22.773], [3.464, 3.787, 22.39], [6.966, 6.565, 17.248], [5.215, 1.124, 21.288], [1.803, 6.646, 19.021], [1.747, 7.143, 14.399], [5.34, 2.107, 15.783], [3.462, 2.536, 20.804], [0.082, 7.924, 18.667], [5.075, 1.379, 19.103], [1.717, 4.935, 22.824], [3.463, 0.009, 21.002], [8.713, 6.38, 21.305], [1.712, 2.494, 22.758], [5.27, 3.866, 18.853], [10.406, 7.533, 15.288], [8.713, 10.191, 22.822], [10.464, 5.264, 21.012], [6.964, 7.952, 18.738], [10.462, 9.044, 22.4], [1.538, 4.9, 17.047], [5.475, 4.732, 15.414], [5.213, 2.493, 22.76], [10.456, 2.54, 20.807], [8.675, 5.322, 17.49], [5.214, 4.934, 22.823], [1.708, 0.056, 17.567], [10.454, 7.791, 20.819], [8.71, 7.748, 22.78], [3.39, 9.442, 16.939], [6.962, 2.538, 20.805], [6.044, 9.63, 15.887], [8.712, 1.127, 21.29], [7.013, 2.611, 18.742], [5.215, 6.376, 21.301], [6.964, 3.786, 22.393], [8.804, 6.583, 19.154], [7.016, 1.114, 17.429], [0.1, 1.218, 17.047], [5.149, 0.384, 17.205], [3.463, 9.043, 22.397], [6.965, 5.263, 21.01], [1.714, 10.19, 22.819], [10.318, 2.57, 18.633], [5.212, 10.189, 22.819], [1.71, 7.748, 22.772], [8.715, 4.936, 22.826], [5.205, 5.302, 17.386], [3.439, 2.799, 18.697], [6.963, 9.042, 22.399], [1.739, 9.164, 19.013], [1.713, 6.377, 21.302], [6.964, 0.009, 21.005], [3.461, 7.787, 20.816], [9.273, 5.856, 15.122], [3.189, 2.214, 14.518], [7.697, 3.017, 14.667], [3.836, 6.829, 16.937], [9.825, 3.82, 14.402], [5.16, 6.64, 19.171], [10.131, 3.921, 16.95], [4.506, 8.285, 15.131], [4.402, 4.302, 10.889], [0.018, 6.487, 17.17], [8.647, 10.352, 16.369]]}, "structure_after_r2SCAN": {"cell_angstrom": [10.5, 10.5, 28.0], "elements": "O Si Si Si O O O Si O O O Si Si O Si O Si Si Si O Si O O Si O O O Si Si O O O O O Si O O Si O O Si O O O O Si O O Si O O O O Si O Si O O O Si Si O O Si O O O O O O O O O O O O O O O Hf O O O Hf O O O Hf O O Hf O Hf O O O O Hf O O O Hf O O Hf O O Hf Hf Hf O O O Hf O Hf O O O O O Hf Hf Hf Hf O O O Hf Hf O O Hf O O O Hf Hf Hf O Hf O O O La O O La O O La O O La", "tags": "0011110000011011100100011010011000111010011111001101010011111000110111101221211111121212122121112112222112212112212122121212211112221222112122211111111111", "positions_angstrom": [[3.377, 3.662, 5.852], [4.443, 4.417, 6.836], [7.194, 6.613, 8.99], [7.395, 1.877, 15.292], [7.664, 7.062, 12.174], [1.472, 6.472, 11.738], [4.053, 10.207, 8.3], [3.452, 9.07, 7.298], [10.32, 10.194, 5.665], [0.429, 7.787, 6.948], [9.6, 4.135, 7.163], [3.518, 9.131, 12.212], [4.734, 0.214, 9.687], [0.727, 4.237, 5.208], [2.749, 6.331, 12.721], [3.493, 4.913, 12.801], [0.894, 7.932, 11.249], [1.226, 7.245, 8.297], [0.24, 4.218, 8.282], [6.043, 5.142, 12.728], [5.361, 7.169, 6.78], [0.87, 9.965, 8.12], [9.397, 2.346, 5.174], [8.394, 8.207, 11.257], [0.75, 1.201, 10.033], [4.699, 8.564, 6.393], [8.22, 1.942, 10.781], [9.644, 3.925, 5.576], [10.428, 0.563, 8.795], [1.931, 9.052, 11.774], [9.022, 10.462, 9.321], [4.219, 6.012, 6.713], [7.773, 5.666, 7.808], [6.551, 6.678, 5.788], [1.38, 2.174, 11.204], [4.152, 1.699, 9.815], [9.906, 3.784, 9.596], [0.819, 9.331, 6.62], [2.498, 3.205, 15.171], [2.749, 7.837, 8.135], [1.814, 3.294, 6.054], [8.215, 7.676, 9.702], [2.012, 1.591, 12.537], [3.853, 9.761, 13.627], [1.189, 7.654, 16.63], [4.817, 4.092, 12.313], [6.019, 4.172, 6.443], [0.948, 5.666, 8.393], [7.816, 0.412, 10.307], [6.359, 0.364, 9.603], [9.992, 1.498, 7.542], [9.917, 8.261, 11.788], [1.41, 1.772, 5.644], [3.783, 3.255, 9.762], [2.364, 9.515, 6.169], [7.235, 5.285, 6.298], [3.88, 7.482, 12.374], [4.978, 2.639, 12.855], [0.69, 7.86, 9.672], [9.189, 3.251, 10.954], [7.242, 5.56, 11.711], [4.112, 3.984, 8.36], [5.928, 7.349, 8.308], [10.37, 1.303, 5.96], [6.726, 5.648, 10.188], [10.501, 2.896, 11.86], [1.483, 3.366, 7.652], [7.788, 9.71, 11.428], [4.332, 9.76, 10.941], [8.418, 4.446, 11.723], [2.257, 3.298, 10.373], [8.346, 4.826, 5.182], [2.571, -0.167, 18.93], [4.369, 3.742, 20.762], [11.368, -1.509, 20.759], [9.696, -0.112, 18.933], [7.867, 6.27, 20.572], [8.061, 2.367, 16.779], [4.347, 2.727, 16.963], [4.412, 6.52, 18.365], [6.276, 7.659, 18.201], [2.532, 2.323, 18.63], [4.138, 0.008, 16.864], [11.369, 2.268, 22.148], [9.698, 7.325, 14.771], [9.617, 0.975, 22.519], [9.558, 2.413, 18.734], [2.618, -0.395, 21.042], [9.511, 7.515, 18.105], [6.117, 6.227, 22.527], [4.369, 2.267, 22.145], [7.852, 5.065, 17.027], [6.12, -0.396, 21.042], [2.752, 5.128, 18.749], [2.268, 6.553, 14.245], [6.292, 0.676, 15.484], [4.367, 1.016, 20.558], [0.871, 6.583, 18.48], [5.975, -0.122, 18.86], [2.622, 3.415, 22.579], [4.368, -1.511, 20.756], [9.618, 4.86, 21.059], [2.617, 0.974, 22.512], [6.21, 2.384, 18.576], [11.073, 6.137, 15.211], [9.618, 8.671, 22.576], [11.369, 3.744, 20.766], [7.842, 6.449, 18.506], [11.367, 7.524, 22.154], [2.52, 3.674, 17.124], [6.428, 3.211, 15.172], [6.118, 0.973, 22.514], [11.361, 1.02, 20.561], [9.591, 3.864, 17.271], [6.119, 3.414, 22.577], [2.594, -1.383, 17.297], [11.359, 6.271, 20.573], [9.616, 6.228, 22.534], [4.216, 7.959, 16.717], [7.867, 1.018, 20.559], [6.626, 8.208, 15.424], [9.618, -0.392, 21.044], [7.935, 1.096, 18.5], [6.12, 4.856, 21.055], [7.87, 2.267, 22.147], [9.661, 5.116, 18.941], [7.859, -0.409, 17.171], [1.069, -0.087, 16.734], [5.985, -1.084, 16.86], [4.368, 7.523, 22.151], [7.87, 3.743, 20.764], [2.619, 8.67, 22.573], [11.274, 1.158, 18.431], [6.117, 8.67, 22.574], [2.616, 6.228, 22.526], [9.62, 3.416, 22.58], [6.111, 3.833, 17.132], [4.378, 1.302, 18.477], [7.868, 7.522, 22.153], [2.624, 7.676, 18.755], [2.618, 4.857, 21.056], [7.869, -1.51, 20.759], [4.366, 6.268, 20.57], [10.054, 4.357, 15.114], [4.153, 1.487, 14.559], [8.701, 1.522, 14.434], [4.685, 5.333, 16.68], [10.94, 2.36, 14.361], [6.043, 5.152, 18.919], [11.199, 2.585, 16.889], [5.126, 6.871, 14.768], [4.746, 4.104, 10.716], [0.867, 5.154, 17.047], [9.621, 9.053, 16.215]]}, "run_times": ["melt and quench of 2 cells with the learned potential PET-MAD, 64 runs (154 atoms): 1,943 to 4,357 s each on 4 vCPUs (AMD EPYC, Intel Xeon).", "r²SCAN relaxation, 128 runs (154 atoms): 103 to 865 s each on 16 vCPUs (AMD EPYC, Intel Xeon).", "HSE06 single point, 4 runs (154 atoms): 361 to 417 s each on 16 vCPUs (AMD EPYC)."]}